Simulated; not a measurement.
{"formula": "Co2V2O7", "space_group": "C2/m", "property": "refractive index and optical absorption", "method": {"name": "r²SCAN+U by independent particles, moved to HSE06's gap, without excitons, local fields, phonons or spin–orbit coupling", "program": "dft", "known_error": "We have no test on magnets, and in our tests on 54 other crystals with direct gaps over 1.2 eV, it missed the refractive index measured below the gap by 3% on average."}, "notes": ["In a magnet one shift for all transitions is crude, and those within an ion's own shell, which colour many such crystals, are missing.", "The onsets share the error of HSE06's gap. In our tests on 44 magnetic insulators of 3d metals, HSE06 missed the measured gap, mostly an edge of absorption, by 0.7 eV on average, and was usually too wide.", "The remaining notes are on the crystal's structure and ground state.", "In our tests on oxides, the gap in r²SCAN with a U missed measured ones by 0.5 eV on average, and was about as often too wide as too narrow.", "r²SCAN+U can choose the wrong magnetic order, or give one to a crystal that really has none."], "structure": {"cell": {"a": 6.384, "b": 8.53, "c": 4.963, "beta": 102.07}, "sites": [["Co", "4g", 0, 0.3134, 0], ["V", "4i", 0.2464, 0, 0.401], ["O", "2c", 0, 0, 0.5], ["O", "4i", 0.4194, 0, 0.7252], ["O", "8j", 0.2336, 0.1684, 0.2136]], "relaxed_in": "r²SCAN+U (U = 2.3 eV on Co and 1 eV on V)", "starting_structure": "a calculated one from the Open Quantum Materials Database"}, "values": {"refractive_index_at_long_wavelengths": 2.3, "electronic_permittivity": 5.31, "refractive_index_at_589_nm": 2.48, "refractive_index_at_589_nm_by_polarisation": {"along a": 2.41, "perpendicular to the ab plane": 2.51, "along b": 2.52}, "birefringence_at_long_wavelengths": 0.101, "birefringence_at_589_nm": 0.112, "abbe_number": null, "onset_of_direct_absorption_at_1_per_μm_eV": 2.83, "onset_above_band_gap_eV": 0.2, "onset_of_direct_absorption_at_10_per_μm_eV": 2.99, "direct_absorption_at_589_nm_per_μm": 0, "efficiency_of_an_ideal_solar_cell_0.5_μm_thick_by_direct_absorption_percent": 7.1}, "ground_state": {"method": "r²SCAN+U", "program": "dft", "energy_above_hull_meV_per_atom": 31, "magnetic_order": "antiferromagnetic"}, "notes_on_the_results": {"notes": ["Every transition is moved up by 0.81 eV, which makes the least direct gap 2.64 eV, as in HSE06. That is also its band gap, to within 0.02 eV.", "The transition across r²SCAN+U's least direct gap is weak: its Kane energy 2|p|²/m is 0.03 eV, as a mean over polarisations. The first transition at that point whose mean Kane energy is 1 eV or more lies 1.78 eV higher.", "Some polarisation reaches 1 per μm at 2.74 eV, and at 2.87 eV all of them do, a spread of 0.13 eV. The first polarisation lies along b and the last at 49° from c, 90° apart.", "Up to 10 eV, the mean ε₂, smoothed by 0.1 eV, has peaks of 4.1 at 3.4 eV, 4.4 at 4.4 eV, 5.5 at 5.8 eV and 5.2 at 7.5 eV.", "The mean index rises by 0.1986 from 656 to 486 nm, for an Abbe number of 7.5, which doesn't count, since the crystal absorbs at or near those wavelengths.", "Sunlight (AM1.5G) offers 4.7 mA/cm² above the band gap of 2.63 eV, of which a film 500 nm thick on a mirror, with no reflection at its front, absorbs 3.3. With only the radiative loss of a perfect absorber with that gap, a film's efficiency would be 7.1%.", "The remaining notes are on the crystal's structure and ground state.", "The crystal lies 31 meV per atom above another structure of this formula, a measured one (COD 9007600) in space group P2_1/c."]}, "run_times": {"this_property": ["HSE06 single point with band energies (22 atoms, 30 k-points, bands at 5 k-points, spin-polarised): 60 s on 16 vCPUs (AMD EPYC).", "r²SCAN+U single point with independent-particle optics (22 atoms, 144 k-points, 202 bands, k·p interpolation between the k-points, spin-polarised): 1.8 min on 16 vCPUs (AMD EPYC).", "r²SCAN+U single point with independent-particle optics (22 atoms, 144 k-points, 1 k-point for the optics, 71 empty bands, spin-polarised): 71 s on 16 vCPUs (AMD EPYC).", "Together these used 64 vCPU-minutes."]}}